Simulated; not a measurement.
{"formula": "Ba2SnO4", "space_group": "I4/mmm", "property": "a calculation that gave no result", "of": {"calculation": "a search for hops in a learned potential", "settings": {"ion": "O", "by": "interstitial"}}, "method": {"name": "a search for hops in a learned potential, for the crystal as relaxed in r²SCAN", "program": "UPET 0.3.1, and the DFT code"}, "notes": ["The remaining notes are on the crystal's structure and ground state.", "The gap in r²SCAN is typically 20 to 30% too narrow, by our tests."], "structure": {"cell": {"a": 4.158, "c": 13.315}, "sites": [["Ba", "4e", 0, 0, 0.3539], ["Sn", "2a", 0, 0, 0], ["O", "4c", 0, 0.5, 0], ["O", "4e", 0, 0, 0.1552]], "relaxed_in": "r²SCAN", "starting_structure": "a measured one from the Crystallography Open Database"}, "ground_state": {"method": "r²SCAN", "program": "dft", "energy_above_hull_meV_per_atom": 0, "magnetic_order": "none"}, "notes_on_the_results": {"notes": ["No barrier is given for interstitial O, since the search in the learned potential failed to reach the saddle of a hop that may decide the barrier, and a second search, in PET-OMat, gave no sound path either. So DFT had no sound path to calculate. The search ran in the learned potential PET-MAD, in a supercell of 63 atoms that repeats every 11.1 Å, with the crystal's lattice held. The interstitial and its saddles were then relaxed again in a cell of 252 atoms (17.6 Å), whose energies are given. The potential has no notion of charge. The interstitial is at (0.25, 0.50, 0.30), with 1 O at 1.46 Å. Energies are counted from the interstitial's lowest form. The lowest hops are one in which 2 atoms move together, by 1.17 and 1.17 Å, with its saddle at 0.28 eV; another in which 2 atoms move together, by 1.17 and 1.17 Å, at 0.28 eV; one in which 2 atoms move together, by 4.32 and 1.17 Å, at 0.83 eV (1.57 in the smaller cell); one in which 2 atoms move together, by 4.23 and 3.18 Å, at 1.22 eV (1.66 in the smaller cell); one in which 2 atoms move together, by 4.23 and 1.17 Å, at 1.37 eV. Of 40 candidate hops, 12 were followed to a saddle. As the potential relaxes them, without DFT, the hops that it followed to a saddle cross the crystal in the ab plane at 0.83 eV, which fails a check and may be far off. That figure doesn't count as a value. Halfway along, and roughly relaxed by the potential in the smaller cell, one hop whose saddle wasn't reached lies at 0.47 eV. The search broke down there, so that is no result. Its band had its highest image at 11.63 eV when given up, which is no result either. The search was then repeated with PET-OMat as the potential. As the potential relaxes them, without DFT, the hops that it followed to a saddle cross the crystal in the ab plane at 0.63 eV, which fails a check and may be far off. That figure doesn't count as a value. Halfway along, and roughly relaxed by the potential in the smaller cell, one hop whose saddle wasn't reached lies at 0.56 eV. The search broke down there, so that is no result. Its band had its highest image at 35.81 eV when given up, which is no result either. Every barrier, place, length and energy here, but the perfect crystal's, comes from structures that the learned potential relaxed and DFT didn't. Fixed settings of the search for hops, unless a run says otherwise: BFGS relaxes the defect's forms to 0.015 eV/Å or for 150 steps, whichever comes first. A band starts with 5 to 9 images between its ends, and has springs of 1 eV/Å² and the improved tangent. FIRE moves it to 0.3 eV/Å or for 25 steps, and then, with its top image climbing and looser limits for the others, to 0.04 eV/Å or for 80 steps. A band that passes a resting place is split there. A top image that hasn't settled is then moved on its own, by BFGS. A hop is given up if its ends relax to other places, if over 0.12 eV/Å is left on its top image, or if an atom jumps over 2.2 Å between images. In a larger cell BFGS relaxes each form and saddle to 0.01 eV/Å or for 110 steps, with a saddle kept from moving along its band. Any band still running 120 minutes into the search is stopped, and so is any relaxation at 180 minutes. Within one search, any second potential only recalculates the energies, with no atom moved, and its figures aren't given here.", "In hindsight, the atoms don't move in step in the hops whose moves are 4.23 and 3.18 Å; and 4.23 and 1.17 Å, though they're said to move together. At the top of each path, at least one of them has under a third of the fastest one's pace, for the length of its move."]}, "run_times": {"this_calculation": ["The learned potential PET-MAD, relaxations and nudged elastic bands for an interstitial's hops (64 atoms, at least 12 paths, minima and saddles relaxed again with 253 atoms): 2.0 h on 16 vCPUs (AMD EPYC).", "The learned potential PET-OMat, relaxations and nudged elastic bands for an interstitial's hops (64 atoms, at least 15 paths, minima and saddles relaxed again with 253 atoms): 59 min on 16 vCPUs (AMD EPYC).", "Together these used 49 vCPU-hours."]}}